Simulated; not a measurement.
{"material": "amorphous Ge₃₂As₁₄Se₅₄", "family": "infrared chalcogenide glasses", "design": {"base": "Se", "second": "As", "second_percent": 14, "third": "Ge", "third_percent": 32, "fourth": null, "fourth_percent": 0}, "nominal_atomic_percent": {"As": 14.0, "Ge": 32.0, "Se": 54.0}, "method": "One cell of this glass, which learned potentials quenched from the melt and DFT then relaxed. One cell's values scatter about the glass's. The melts were cooled under a load, which was chosen to bring six trial glasses near their measured densities. So fast a quench leaves more disorder than a real glass has, and the composition may really crystallise or unmix. VASP then calculated the cells in r²SCAN+rVV10 at one k-point, without spin. A cell counts as relaxed if no force is over 0.15 eV/Å. A learned potential proposes how the ions follow a strain or a field, and directions in which it slides are pinned. That can leave one cell's modulus a fifth too high. The moduli are Voigt's averages, an upper bound. Neighbours are counted within 0.4 Å of the sum of their covalent radii but not across four-membered rings, and their means are over the atoms. The mean bond length averages each kind of bond's median. The formation energy is from the elements' crystals and molecules, whose runs had their own cutoff and k-meshes, with no correction. The electrons' responses are plain r²SCAN's. The spectrum is of independent electrons on a finer mesh, with the empty bands raised by HSE06's shift. Tauc's line is fitted where α is 100,000 to 400,000 per cm. The index is at 1550 nm, from that spectrum alone. The index leaves out the defects' absorption, below the Tauc gap or under 0.25 eV in r²SCAN. A nearly gapless cell's index can be a fifth from the others'.", "check_against_measurements": {"summary": "Against measurements on chalcogenide films and glasses, this method's mean error, and its root-mean-square error in a change, were: density 3% low and 4% (32 cases, and 1 with no value); Young's modulus 14% low and 20% (32 cases); index 7% high and 11% (18 cases); dielectric constant κ 4% high and 24% (8 cases, and 2 with no value); Tauc gap 22% low and 29% (27 cases). Over amorphous materials of all sorts, they were 1% high and 2% for 50 bond lengths, and 1% high and 13% for 53 coordination numbers. Between like materials the Tauc gap did no better than predicting no change. There were too few cases to judge dielectric constant κ. No formation energy or thermal conductivity was compared.", "properties": {"density": {"bar": "met", "least_change_taken_as_resolved": "10%"}, "Young's modulus": {"bar": "missed, with an error in a change of 20%, against a bar of 13% and 44% for predicting no change", "least_change_taken_as_resolved": "22%"}, "refractive index": {"bar": "missed, with an error in a change of 11%, against a bar of 3.5% and 22% for predicting no change", "least_change_taken_as_resolved": "13%"}, "mean bond length": {"bar": "missed, with an error in a change of 2.7% among films, against a bar of 2% and 22% for predicting no change", "least_change_taken_as_resolved": "4%"}, "mean coordination number": {"bar": "missed, with an error in a change of 13% (15% among films), against a bar of 10% and 69% for predicting no change", "least_change_taken_as_resolved": "17%"}}, "failed": {"Tauc gap, between like materials": "an error in a change of 29%, against a bar of 9% and 24% for predicting no change"}}, "atoms_in_the_cell": {"As": 14, "Ge": 32, "Se": 54}, "density_g_per_cm3": 4.444, "youngs_modulus_gpa": 20.49, "mean_coordination": 2.78, "mean_bond_length_angstrom": 2.417, "formation_energy_ev_per_atom": -0.131, "bulk_modulus_gpa": 16.648, "shear_modulus_gpa": 7.912, "failures": [], "structure_from_the_learned_potential": {"cubic_cell_side_angstrom": 14.12, "positions_angstrom": {"As": [[11.389, 9.517, 8.583], [5.939, 9.555, 11.417], [8.302, 2.999, 6.798], [4.904, 7.399, 12.098], [10.018, 11.574, 7.954], [4.342, 12.894, 1.532], [2.369, 13.66, 2.909], [10.689, 6.376, 12.332], [11.353, 11.407, 3.937], [8.943, 8.114, 12.091], [1.75, 0.291, 14.011], [8.851, 2.21, 4.486], [2.878, 12.229, 13.672], [1.775, 10.105, 12.608]], "Ge": [[10.956, 6.893, 2.89], [0.337, 10.779, 10.431], [1.077, 3.298, 5.529], [9.923, 4.62, 9.479], [3.958, 13.415, 4.781], [6.302, 1.06, 8.664], [9.214, 8.943, 9.726], [10.389, 0.033, 1.703], [0.858, 5.899, 2.178], [5.657, 2.011, 2.926], [12.939, 13.595, 10.347], [7.169, 6.419, 11.867], [3.764, 0.56, 6.934], [13.522, 13.633, 13.868], [13.596, 12.404, 4.529], [7.649, 3.271, 11.284], [12.33, 8.143, 13.28], [13.132, 3.7, 0.438], [4.688, 10.813, 2.837], [4.528, 5.449, 3.929], [5.259, 8.392, 0.247], [13.973, 0.126, 7.084], [2.131, 8.164, 8.917], [0.826, 6.571, 5.782], [2.903, 3.048, 1.379], [9.056, 8.598, 6.293], [3.743, 10.525, 11.194], [10.744, 3.555, 1.615], [11.471, 11.043, 1.454], [6.707, 8.118, 3.426], [1.761, 5.625, 10.799], [1.043, 3.301, 12.75]], "Se": [[13.494, 0.671, 4.83], [1.19, 11.577, 3.104], [8.649, 10.895, 6.055], [10.007, 13.365, 3.949], [5.186, 2.154, 0.644], [11.322, 8.171, 6.613], [7.429, 5.106, 9.679], [1.083, 13.078, 10.033], [1.702, 1.569, 7.746], [9.155, 1.864, 0.893], [12.083, 11.476, 10.882], [6.435, 10.322, 13.662], [12.172, 0.754, 8.485], [12.735, 0.591, 1.717], [12.348, 0.783, 12.244], [2.955, 4.866, 12.638], [9.952, 2.796, 10.996], [10.374, 4.132, 7.236], [4.221, 11.086, 5.182], [11.394, 6.343, 9.985], [2.102, 1.306, 11.942], [0.06, 3.748, 2.697], [8.501, 0.82, 7.856], [13.558, 4.891, 6.604], [8.71, 7.162, 4.382], [5.007, 7.735, 4.953], [3.188, 5.711, 1.743], [6.167, 14.007, 3.943], [10.89, 3.388, 4.04], [3.258, 6.082, 8.994], [9.806, 12.332, 0.347], [0.086, 4.004, 10.613], [10.691, 8.772, 1.067], [0.346, 7.629, 3.682], [0.772, 7.861, 10.862], [7.18, 4.464, 13.257], [13.73, 6.184, 0.114], [2.791, 5.23, 5.746], [7.777, 7.826, 8.129], [4.209, 12.803, 11.784], [13.379, 11.257, 0.048], [0.832, 8.598, 6.988], [7.177, 3.704, 3.598], [9.657, 5.645, 1.24], [3.487, 2.483, 3.758], [7.057, 10.365, 2.823], [0.168, 11.931, 6.811], [6.534, 6.787, 1.471], [8.501, 11.233, 9.802], [5.103, 2.519, 7.182], [4.947, 13.249, 8.454], [6.11, 1.535, 10.999], [3.468, 9.093, 1.69], [3.359, 10.178, 8.847]]}}, "structure_relaxed_by_dft": {"cubic_cell_side_angstrom": 14.184, "positions_angstrom": {"As": [[11.396, 9.58, 8.617], [5.996, 9.695, 11.504], [8.286, 3.004, 6.961], [4.993, 7.516, 12.126], [10.012, 11.616, 7.969], [4.31, 13.017, 1.521], [2.442, 13.793, 3.027], [10.784, 6.442, 12.417], [11.472, 11.416, 3.93], [9.042, 8.199, 12.134], [1.69, 0.374, 14.13], [8.776, 2.269, 4.624], [2.704, 12.268, 13.936], [1.596, 9.664, 12.298]], "Ge": [[11.064, 6.951, 2.987], [0.186, 10.669, 10.158], [0.724, 3.54, 5.394], [9.939, 4.697, 9.591], [4.048, 13.458, 4.875], [6.329, 1.031, 8.824], [9.224, 8.982, 9.746], [10.341, 14.183, 1.803], [0.672, 6.01, 1.961], [5.561, 2.095, 3.16], [12.961, 13.565, 10.407], [7.266, 6.503, 12.006], [3.778, 0.44, 7.068], [13.559, 13.711, 13.876], [13.686, 12.446, 4.535], [7.656, 3.295, 11.426], [12.493, 8.197, 13.308], [13.005, 3.023, 0.705], [4.689, 10.908, 2.773], [4.443, 5.525, 3.76], [5.321, 8.435, 0.24], [14.104, 0.07, 7.142], [2.373, 8.294, 8.721], [0.807, 6.817, 5.556], [2.796, 2.985, 1.459], [9.052, 8.605, 6.322], [3.69, 10.5, 11.276], [10.724, 3.48, 1.806], [11.532, 11.07, 1.442], [6.692, 8.13, 3.437], [2.401, 5.565, 10.592], [1.361, 3.547, 12.763]], "Se": [[13.694, 0.636, 4.87], [1.197, 11.695, 3.051], [8.645, 10.909, 6.085], [10.106, 13.372, 4.044], [5.143, 2.307, 0.849], [11.33, 8.214, 6.644], [7.435, 5.142, 9.832], [1.032, 12.997, 10.282], [1.752, 1.409, 7.885], [9.004, 1.823, 1.184], [12.042, 11.446, 10.879], [6.534, 10.371, 13.769], [12.271, 0.707, 8.531], [12.724, 0.596, 1.737], [12.294, 0.73, 12.264], [3.629, 4.691, 12.322], [9.965, 2.85, 11.076], [10.355, 4.175, 7.35], [4.261, 11.113, 5.141], [11.521, 6.33, 10.085], [2.253, 1.334, 12.088], [13.818, 4.085, 2.913], [8.542, 0.84, 8.027], [13.449, 5.295, 6.429], [8.687, 7.187, 4.413], [4.922, 7.72, 4.907], [3.001, 5.656, 1.606], [6.25, 0.014, 4.14], [10.786, 3.514, 4.248], [3.718, 6.343, 8.742], [9.82, 12.372, 0.406], [0.619, 4.117, 10.366], [10.859, 8.77, 1.079], [0.353, 7.857, 3.436], [1.125, 7.769, 10.775], [7.301, 4.536, 13.4], [13.759, 6.144, 14.061], [2.602, 5.264, 5.519], [7.781, 7.834, 8.178], [4.028, 12.748, 12.006], [13.424, 11.329, 0.037], [1.18, 8.816, 6.741], [7.061, 3.822, 3.853], [9.832, 5.636, 1.319], [3.333, 2.435, 3.901], [7.054, 10.38, 2.814], [0.1, 11.925, 6.846], [6.54, 6.793, 1.476], [8.455, 11.267, 9.782], [5.09, 2.438, 7.322], [5.069, 13.239, 8.577], [6.14, 1.525, 11.169], [3.5, 9.148, 1.628], [3.482, 10.356, 8.865]]}}, "run_times": ["melt and quench on a learned NEP in LAMMPS, and an anneal on PET-MAD-S 1.6, 6 runs (100 atoms): 696 to 1,117 s each on 4 vCPUs (AMD EPYC, Intel Xeon).", "r²SCAN+rVV10 relaxation in VASP, 6 runs (100 atoms): 762 to 1,647 s each on 16 vCPUs (AMD EPYC, Intel Xeon).", "r²SCAN response to a field in VASP, 3 runs (100 atoms): 1,469 to 1,966 s each on 16 vCPUs (AMD EPYC).", "r²SCAN+rVV10 force constants in VASP, 3 runs (100 atoms): 426 to 568 s each on 16 vCPUs (AMD EPYC, Intel Xeon).", "r²SCAN+rVV10 elastic constants in VASP, 6 runs (100 atoms): 888 to 1,367 s each on 16 vCPUs (AMD EPYC, Intel Xeon).", "HSE06 levels in VASP, 4 runs (100 atoms): 226 to 389 s each on 16 vCPUs (AMD EPYC, Intel Xeon).", "r²SCAN optical spectrum in VASP, 4 runs (100 atoms): 350 to 778 s each on 16 vCPUs (AMD EPYC, Intel Xeon).", "r²SCAN response to a field in VASP, with no result: 11,811 s on 16 vCPUs (AMD EPYC)."]}